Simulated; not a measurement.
{"formula": "NiNb2Te2O10", "space_group": "P-1", "property": "Bader charges", "method": {"name": "r²SCAN+U (U = 2.4 eV on Ni), with Bader's analysis of the density", "program": "our DFT code", "known_error": "In our tests on over 100 crystals, our DFT code's and VASP's mean charges of an element differed by 0.01 e in the median, and by about 0.3 e at most, in perchlorates, where our DFT code's match a calculation with all the electrons."}, "notes": ["Sites are numbered by element in the order of the structure's list, and are given only where an element's atoms differ by 0.05 e or more.", "A Bader charge is not an oxidation state: in a salt it's usually smaller, and in an alloy it also counts how the atoms share the space.", "Our own script averages the atoms' charges, and gives any maximum of the density on a bond between two like atoms of a non-metal or metalloid to those atoms.", "The values leave out spin–orbit coupling.", "The remaining notes are on the crystal's structure and ground state.", "In our tests on oxides of divalent Mn or Ni, the gap in r²SCAN with a U was mostly too narrow, by up to 1.8 eV.", "r²SCAN+U can choose the wrong magnetic order, or give one to a crystal that really has none."], "caution": "The crystal's structure or ground state is in some doubt; see the notes after the results.", "values": {"mean_charges_e": {"Ni": 1.42, "Nb": 2.83, "Te": 2.47, "O": -1.2}, "charges_of_unlike_sites_e": {"O1": -1.2, "O2": -1.22, "O3": -1.22, "O4": -1.11, "O5": -1.27}, "mean_basin_volumes_Å3": {"Ni": 9.1, "Nb": 9.3, "Te": 16.6, "O": 13.0}}, "structure": {"cell": {"a": 4.976, "b": 6.581, "c": 6.621, "alpha": 83.35, "beta": 71.04, "gamma": 68.72}, "sites": [["Ni", "1a", 0, 0, 0], ["Nb", "2i", 0.3535, 0.3814, 0.8713], ["Te", "2i", 0.2761, 0.2078, 0.4044], ["O", "2i", 0.019, 0.2995, 0.0345], ["O", "2i", 0.28, 0.4006, 0.5975], ["O", "2i", 0.3072, 0.9693, 0.6722], ["O", "2i", 0.3259, 0.8681, 0.1547], ["O", "2i", 0.3967, 0.4153, 0.1794]], "relaxed_in": "r²SCAN+U (U = 2.4 eV on Ni)", "starting_structure": "a calculated one from the Open Quantum Materials Database"}, "ground_state": {"method": "r²SCAN+U", "program": "our DFT code", "energy_above_hull_meV_per_atom": 10, "magnetic_order": "antiferromagnetic"}, "notes_on_the_results": {"notes": ["The remaining notes are on the crystal's structure and ground state.", "In rougher runs, whose k-points may differ, another magnetic order lies only 1.9 meV per Ni above the one that is given, and has a gap in r²SCAN+U that is about 0.3 eV narrower."]}, "run_times": {"this_property": ["Our DFT code, r²SCAN+U single point with Bader charges (30 atoms, 120 k-points, spin-polarised): 76 s on 16 vCPUs (AMD EPYC)."]}}